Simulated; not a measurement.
{"formula": "CeS2Br2", "space_group": "C2/m", "property": "effective masses", "method": {"name": "r²SCAN+rVV10 without spin–orbit coupling or phonons, as the bare bands' conductivity masses, averaged over each edge's carriers at 300 K", "program": "The DFT code and BoltzTraP2 26.3.1"}, "notes": ["The layers lie in the ab plane.", "A carrier's mass is the harmonic mean over directions.", "The distance to the next band is the least at one k-point, among the states within 0.1 eV of the edge.", "A density-of-states mass gives the effective density of states at 300 K, and can lie under the conductivity mass where a band isn't parabolic.", "Values are capped at 50 mₑ. A heavier mass is only rough, and the interpolation's noise can make it far too light.", "Coordinates of k are in the reciprocal axes of the conventional cell.", "The remaining notes are on the crystal's structure and ground state.", "r²SCAN leaves the 4f electron of trivalent Ce at the Fermi level, which can make an insulator a metal. A partly filled 4f shell has several states in r²SCAN, and a calculation can end in one that is up to 0.1 eV per atom above the lowest."], "caution": "Some of these results are doubtful; see the notes after them.", "values": {"electron_mass_mₑ": "over 50", "electron_masses_by_direction_mₑ": {"along b": "over 50", "normal to the bc plane": "over 50", "along c": "over 50"}, "electron_mass_within_layers_mₑ": "over 50", "electron_density_of_states_mass_mₑ": 29, "effective_density_of_conduction_states_at_300_K_per_cm3": 4e+21, "conduction_bottom_at": "near k = (0.28, 1, −0.43)", "distance_to_the_next_conduction_band_eV": 0.07, "hole_mass_mₑ": 5.6, "hole_masses_by_direction_mₑ": {"along [101]": 2.1, "at 2° from [10−1]": 17, "along b": "over 50"}, "hole_mass_within_layers_mₑ": 9.8, "hole_density_of_states_mass_mₑ": 9.9, "effective_density_of_valence_states_at_300_K_per_cm3": 7.8e+20, "valence_top_at": "zone-boundary point k = (0.5, 0.5, −0.5)", "distance_to_the_next_valence_band_eV": 0.29}, "structure": {"cell": {"a": 7.107, "b": 12.938, "c": 7.022, "beta": 112.02}, "sites": [["Ce", "4g", 0, 0.1474, 0], ["S", "4i", 0.1348, 0, 0.313], ["S", "4i", 0.3085, 0, 0.1382], ["Br", "8j", 0.2647, 0.3033, 0.2532]], "relaxed_in": "r²SCAN+rVV10", "starting_structure": "a calculated one from the Alexandria database"}, "ground_state": {"method": "r²SCAN+rVV10", "program": "dft", "energy_above_hull_meV_per_atom": 51, "magnetic_order": "none"}, "notes_on_the_results": {"notes": ["The conduction band comes within 0.02 eV of its bottom at the zone-boundary point k = (0.5, 0.5, −0.5) too.", "Electrons, whose edge lies at a point near k = (0.28, 1, −0.43): 72 mₑ along b, 150 normal to the bc plane and 450 along c, with a harmonic mean of 130. Within the layers the mass runs from 72 mₑ along b to 170 along a, with a harmonic mean of 100. Their band comes within 0.02 eV of that edge at the zone-boundary point k = (0.5, 0.5, −0.5), where the gap counts as direct. Their density-of-states mass, with all bands and valleys, is 29.3 mₑ. At the edge's own wavevector, the next band lies 0.10 eV higher. Among the states within 0.1 eV of the edge, that vertical distance falls to about 0.07 eV.", "Holes, whose edge lies at the zone-boundary point k = (0.5, 0.5, −0.5): 2.14 mₑ along [101], 17.2 at 2° from [10−1] and 140 along b, with a harmonic mean of 5.64. Within the layers the mass runs from 5.06 mₑ along a to 140 along b, with a harmonic mean of 9.78, or 9.19 with the heavier counted as 50. Their density-of-states mass, with all bands and valleys, is 9.92 mₑ. At the edge's own wavevector, the next band lies 0.41 eV lower. Among the states within 0.1 eV of the edge, that vertical distance falls to about 0.29 eV.", "HSE06 puts the conduction bottom near k = (0.2, 1, −0.5), so the electrons' masses may differ from these.", "The gap of these bands, 0.75 eV, is well under HSE06's with spin–orbit coupling, 1.62, so their edges may be other states than the real ones, or have other shapes.", "The conduction band may be cerium's 4f, which r²SCAN misplaces.", "The remaining notes are on the crystal's structure and ground state.", "The crystal's relaxation moved far from the starting structure.", "At its size, the gap in r²SCAN+rVV10 is typically 20 to 40% too narrow, by our tests, and can be under half the real one.", "Its Ce comes out tetravalent, with no moment, which is doubtful in a compound without N, O, F or Cl: in our tests Ce was trivalent in all 30 such compounds that had a gap and a measured structure, though most of their formulas ask for that. So the real crystal, if it exists, may have moments on Ce, and then a narrower gap or none, whatever the method's usual error."], "on_the_method": {"known_error": "We have no test on bands as narrow as its electrons' and holes', whose masses depend strongly on the functional, and whose real carriers often hop as small polarons."}}, "run_times": {"this_property": ["r²SCAN+rVV10 single point with band energies, 4 runs (10 atoms, 80 k-points): from 8 s (bands at 63 k-points) to 12 s (bands at 320 k-points) on 16 vCPUs (AMD EPYC), summing to 40 s.", "r²SCAN+rVV10 single point with band energies (10 atoms, 80 k-points, bands at 1 k-point): 12 s on 4 vCPUs (Intel Xeon).", "BoltzTraP2, band interpolation and Boltzmann transport (10 atoms, 14 bands, 319 irreducible k-points): 5 s on 4 vCPUs (Intel Xeon).", "Together these used 12 vCPU-minutes."]}}